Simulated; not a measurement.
{"formula": "PdSe2", "space_group": "Pnnm", "property": "band gap", "method": {"name": "HSE06, without phonons or spin–orbit coupling", "program": "dft", "known_error": "In our tests HSE06 closed several narrow gaps, of up to 0.3 eV, and an optical one of 0.75 eV. A zero can also be false where the real crystal has a lower symmetry."}, "notes": ["The calculation keeps the crystal's symmetry, so it could miss a gap that needs orbitals or charges to order, or atoms to pair."], "caution": "The crystal's structure or ground state is in some doubt; see the notes after the results.", "structure": {"cell": {"a": 5.122, "b": 6.141, "c": 3.969}, "sites": [["Pd", "2a", 0, 0, 0], ["Se", "4g", 0.1899, 0.3861, 0]], "relaxed_in": "r²SCAN", "starting_structure": "a calculated one from the Open Quantum Materials Database"}, "values": {"band_gap_eV": 0.0}, "measured": ["Measured on PdSe2 (layered pentagonal, Pbca): band gap 0.5 eV (optical transmission and reflection).", "Measured on PdSe2 (Pbca): band gap 0.4 eV (thermal gap)."], "ground_state": {"method": "r²SCAN", "program": "dft", "energy_above_hull_meV_per_atom": 51, "band_gap_eV": 0.0, "magnetic_order": "none"}, "notes_on_the_results": {"notes": ["The remaining notes are on the crystal's structure and ground state.", "The crystal lies 51 meV per atom above another structure of this formula, a measured one (COD 1539273) in space group Pbca."]}, "run_times": {"this_property": ["HSE06 single point with band energies (6 atoms, 180 k-points, bands at 10 k-points): 43 s on 16 vCPUs (AMD EPYC).", "HSE06 single point (6 atoms, 180 k-points): 21 s on 16 vCPUs (AMD EPYC).", "Together these used 17 vCPU-minutes."]}}